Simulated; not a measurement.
{"formula": "Ba4SnSb4", "space_group": "P4_2/nmc", "property": "electronic permittivity and Born charges", "method": {"name": "HSE06 perturbation theory, with the ions held, on the structure from r²SCAN+rVV10", "program": "dft", "known_error": "In our tests of HSE06 on 19 crystals without moments, the electronic permittivity was typically 2% from the measured one, and at worst 35% too low."}, "notes": ["The structure's stability wasn't tested in HSE06.", "The remaining notes are on the crystal's structure and ground state.", "With spin–orbit coupling a gap in r²SCAN+rVV10 is usually too narrow, so it needn't be nearer the real one than the gap without."], "caution": "Some of these results are doubtful; see the notes after them.", "structure": {"origin_choice": 2, "cell": {"a": 10.052, "c": 7.316}, "sites": [["Ba", "8g", 0.25, 0.0156, 0.5587], ["Sn", "2a", 0.75, 0.25, 0.75], ["Sb", "8g", 0.25, 0.5144, 0.0378]], "relaxed_in": "r²SCAN+rVV10", "starting_structure": "a calculated one from the Alexandria database"}, "values": {"electronic_permittivity": null, "refractive_index": null, "principal_refractive_indices": null, "birefringence": null, "reflectance_below_the_gap": null, "electronic_polarisability_Å3_per_formula_unit": null, "electronic_permittivity_tensor": null, "born_charges_e": null}, "ground_state": {"method": "r²SCAN+rVV10", "program": "dft", "energy_above_hull_meV_per_atom": 16, "magnetic_order": "none"}, "notes_on_the_results": {"notes": ["The numbers that follow are only as calculated, and are too unsure to count as results. The response to a field didn't converge with the k-points of our usual mesh, and no finer one was run.", "Electronic permittivity ε∞, with the ions held: 9.36 in the plane of a and b and 8.80 along c, with a mean of 9.18. Well below the gap and above the vibrations, the mean gives a refractive index of 3.029, and the birefringence is 0.093, with the lower index for a field along c.", "Born charges in e, as means over directions: Ba +2.59 (principal values +2.11, +2.69 and +2.97), Sn +1.96, Sb −3.08 (principal values −3.91, −3.01 and −2.32).", "Where the gap without exact exchange is narrow or closed, as it is here, HSE06's electronic permittivity can be far off.", "Spin–orbit coupling closes the gap in r²SCAN+rVV10, so these values, which leave it out, may be far off.", "The remaining notes are on the crystal's structure and ground state.", "In r²SCAN+rVV10, a gap as narrow as this crystal's is often half the real one, or less.", "Spin–orbit coupling takes the ground state's density of states at the Fermi level from 0.00 to 0.03 per eV per atom."]}, "run_times": {"this_property": ["HSE06 single point (18 atoms, 3×3×3 k-mesh): 57 s on 16 vCPUs (Intel Xeon).", "HSE06 DFPT permittivity and Born charges with their ground state (18 atoms, 3×3×3 k-mesh): 75 min on 32 vCPUs (AMD EPYC).", "Together these used 40 vCPU-hours."]}}